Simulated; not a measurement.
{"formula": "Pb5SnS6", "space_group": "C2/m", "property": "band gap", "method": {"name": "HSE06, without phonons or spin–orbit coupling, but for the values that name the coupling", "program": "dft", "known_error": "In our tests on 56 compounds of Tl, Pb or Bi, HSE06 without spin–orbit coupling missed the measured gap by 0.5 eV on average, and was usually too wide."}, "notes": ["The change that spin–orbit coupling makes to the gap is from HSE06 made self-consistent with it.", "The gap with the coupling is the one to compare with measurement.", "In our tests on 16 gaps under 4 eV, HSE06 with the coupling was 0.2 eV narrower than measured on average, and it can be 1 eV narrower in an ionic crystal.", "Coordinates of k are in the reciprocal axes of the conventional cell."], "caution": "Some of these results are doubtful; see the notes after them.", "structure": {"cell": {"a": 7.249, "b": 12.552, "c": 7.246, "beta": 109.48}, "sites": [["Pb", "2a", 0, 0, 0], ["Pb", "4g", 0, 0.3328, 0], ["Pb", "4h", 0, 0.1667, 0.5], ["Sn", "2d", 0, 0.5, 0.5], ["S", "4i", 0.2548, 0, 0.7487], ["S", "8j", 0.2461, 0.3359, 0.7463]], "relaxed_in": "r²SCAN+rVV10", "starting_structure": "a calculated one from the Alexandria database"}, "values": {"band_gap_eV": 0.52, "gap_type": "direct", "valence_top_at": "zone-boundary point k = (0, 1, 0)", "conduction_bottom_at": "zone-boundary point k = (0, 1, 0)", "least_direct_gap_eV": 0.52, "band_gap_with_spin_orbit_eV": 0.11, "least_direct_gap_with_spin_orbit_eV": 0.11}, "ground_state": {"method": "r²SCAN+rVV10", "program": "dft", "energy_above_hull_meV_per_atom": 19, "band_gap_eV": 0.3, "band_gap_with_spin_orbit_eV": 0.0, "magnetic_order": "none"}, "notes_on_the_results": {"notes": ["The conduction bands are as low at Γ, to within 0.01 eV.", "In so narrow a gap the coupling may have inverted the bands, which this calculation doesn't check."]}, "run_times": {"this_property": ["HSE06 single point with band energies, 5 runs (12 atoms): from 20 s (18 k-points, bands at 2 k-points) to 51 s (60 k-points, bands at 5 k-points) on 16 vCPUs (Intel Xeon), summing to 2.7 min.", "HSE06 single point (12 atoms, 36 k-points): 15 s on 16 vCPUs (Intel Xeon).", "HSE06+SOC single point (12 atoms, 36 k-points): 3.0 min on 16 vCPUs (Intel Xeon).", "HSE06+SOC single point with band energies, 3 runs (12 atoms, 36 k-points, bands at 5 k-points): 2.2 to 2.8 min each on 32 vCPUs (Intel Xeon), summing to 7.2 min.", "Together these used 5.5 vCPU-hours."]}}